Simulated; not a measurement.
{"material": "amorphous Nb₆₇La₃₃ oxide", "nominal_atomic_percent": {"La": 10.41, "Nb": 21.14, "O": 68.45}, "how_its_cells_were_made": "The learned potential PET-MAD-S 1.6 cooled 6 melts of about 102 atoms (starting temperature 3300 to 4100 K) at 74 to 89 K/ps, with its pressure corrected to DFT's, to 45% of their starting temperature, and then to 300 K in a few ps. VASP, in r²SCAN+rVV10 without spin, then relaxed each glass's atoms and volume at 0 K. Springs kept the hot anions from pairing. So fast a quench leaves more disorder than a real glass has, and the composition may really crystallise or unmix.", "cell": "Number 6 of 6. One cell's values scatter about the glass's.", "atoms_in_the_cell": {"La": 10, "Nb": 22, "O": 70}, "structure": {"method": "A learned potential's quench, last relaxed in r²SCAN+rVV10 by our DFT code.", "cubic_cell_side_angstrom": 11.21, "positions_angstrom": {"La": [[6.02, 5.16, 5.6], [10.07, 10.72, 2.89], [1.36, 2.26, 0.49], [4.4, 9.79, 6.8], [4.46, 2.4, 9.12], [3.47, 9.2, 11.11], [8.18, 3.02, 3.28], [10.25, 6.59, 1.59], [10.61, 9.3, 6.75], [1.13, 4.0, 7.11]], "Nb": [[1.85, 0.35, 8.53], [7.7, 8.42, 9.17], [4.02, 2.42, 5.29], [4.53, 8.44, 3.58], [4.18, 6.74, 8.47], [9.26, 5.45, 8.27], [3.51, 5.06, 0.13], [10.17, 1.75, 8.61], [0.39, 2.97, 3.79], [2.51, 5.34, 3.52], [1.75, 11.12, 4.96], [7.22, 10.38, 4.57], [1.19, 6.79, 9.62], [7.56, 1.61, 11.11], [6.67, 5.13, 9.87], [1.46, 8.43, 3.3], [7.46, 0.15, 8.0], [10.04, 5.41, 4.82], [11.09, 9.68, 10.4], [6.17, 5.99, 2.19], [6.78, 9.58, 1.27], [4.65, 0.76, 1.92]], "O": [[2.18, 1.97, 9.5], [10.86, 5.75, 9.48], [7.87, 0.76, 3.79], [3.08, 7.11, 4.09], [7.83, 9.37, 2.85], [11.12, 11.2, 5.21], [9.5, 8.74, 10.21], [3.7, 8.51, 8.67], [0.81, 8.56, 5.0], [8.76, 9.75, 5.22], [11.02, 8.66, 2.32], [5.8, 9.01, 4.95], [7.42, 4.88, 7.98], [8.71, 0.9, 9.72], [3.24, 6.86, 10.46], [9.92, 3.63, 8.1], [10.97, 10.92, 8.8], [1.16, 6.54, 2.64], [7.22, 8.43, 11.08], [3.21, 9.53, 4.62], [6.3, 0.95, 9.25], [9.83, 6.97, 4.02], [5.47, 10.48, 2.96], [3.69, 3.23, 0.08], [3.78, 5.5, 1.98], [1.36, 10.56, 3.2], [10.82, 2.34, 10.21], [10.23, 4.51, 3.02], [8.41, 5.77, 10.16], [7.92, 6.27, 1.96], [5.57, 6.73, 3.91], [1.71, 3.77, 2.54], [5.71, 5.56, 0.33], [8.72, 1.31, 7.26], [10.88, 10.84, 0.54], [4.6, 4.89, 9.33], [10.81, 1.82, 2.59], [3.7, 4.37, 4.65], [7.86, 11.13, 0.87], [4.64, 6.78, 6.71], [3.28, 3.04, 6.99], [10.44, 3.19, 5.22], [3.08, 8.81, 2.18], [0.9, 8.06, 11.12], [6.11, 6.98, 9.1], [8.65, 9.86, 8.12], [4.28, 1.9, 3.34], [1.81, 10.41, 10.05], [1.79, 10.43, 6.86], [0.59, 1.69, 7.56], [3.71, 0.23, 8.38], [1.03, 4.91, 4.82], [6.28, 4.36, 3.1], [5.49, 8.04, 1.85], [6.51, 11.13, 6.33], [5.3, 10.47, 0.46], [1.78, 1.94, 4.69], [10.45, 5.79, 6.73], [0.6, 8.19, 8.59], [8.65, 7.3, 7.9], [8.27, 4.82, 5.02], [5.9, 1.78, 0.98], [6.33, 9.55, 8.6], [2.3, 5.94, 8.23], [1.66, 4.99, 11.1], [3.04, 0.57, 1.08], [8.53, 2.7, 0.93], [6.76, 3.3, 10.15], [5.75, 2.79, 5.71], [3.65, 0.61, 5.64]]}}, "density": {"method": "The volume that VASP's r²SCAN+rVV10 gave after the learned potential's quench.", "known_error": "It was 4% from the measured density (root mean square) in 45 oxide glasses and dense films.", "g_per_cm3": 5.37}, "thermal_conductivity": {"method": "Calculated by the harmonic theory of Allen and Feldman, in r²SCAN+rVV10 without spin, by our plane-wave PAW DFT code. That relaxed the cell's atoms again at its volume, to 0.003 eV/Å, and found its force constants by perturbation theory, at 500 eV and Γ. They were interpolated to 4×4×4 wavevectors, with the long-ranged forces of the Born charges. A mode's diffusivity sums its couplings to the others by the heat flux, and we gave that sum's delta function a Gaussian's standard deviation of 1 meV, which is four spacings of the lower half of the modes. The modes have Bose–Einstein statistics, and the structure is frozen at every temperature. Anharmonicity, the long free paths of sound waves, any electrons' heat and a film's interfaces are left out.", "known_error": "It usually reads low, and it failed its check on films. For about 55 bulk oxide glasses at room temperature, it gave a median 0.8 of the measured value, and 0.65 to 1.1 for eight in ten. About a quarter of those were measured as diffusivities, which we multiplied by our own heat capacities. For 19 oxide and nitride films the median was 0.8 too, but that range was 0.5 to 1.6, and it predicted the changes between one laboratory's films no better than assuming none. In–Zn and In–Ga–Zn oxides read 0.45 to 0.75, and no oxide of Hf or Zr could be checked. Other temperatures are nearly unchecked, and the cold values can be much lower still, as Si₃N₄'s was at 100 K.", "cautions": ["Some of these results are doubtful; see the notes after them."], "at_300_k_w_per_m_k": 0.767, "along_x_y_and_z_at_300_k_w_per_m_k": [0.825, 0.804, 0.671], "by_temperature_w_per_m_k": {"100 K": 0.399, "150 K": 0.54, "200 K": 0.641, "250 K": 0.714, "300 K": 0.767, "400 K": 0.834, "500 K": 0.873, "600 K": 0.896}, "notes_on_the_results": {"cautions": ["In this cell, some interpolated modes away from Γ are imaginary, and are left out."]}}, "dielectric_response": {"method": "Perturbation theory in r²SCAN+rVV10 by our DFT code, on a shifted 2×2×2 mesh, with the ions' part from the harmonic modes at Γ. One soft mode can dominate that part in a cell.", "known_error": "These weren't themselves checked against measurements. In 356 oxide cells both constants were a median 2% above those of a method in VASP, whose static constant erred by about 25% against measured oxides. That one was 1.6 to 1.8 times too high for five of nine films with much La or Zr, and only 0.4 to 0.6 of the four highest measured constants, those of Nb₂O₅, SrTa₂O₆, LaLuO₃ and a bismuth borate.", "electronic_dielectric_constant": 4.65, "static_dielectric_constant": 29.4, "mean_born_charges_e": {"La": 4.56, "Nb": 5.93, "O": -2.52}}, "run_times": ["r²SCAN+rVV10 relaxation, perturbation theory with a field and Allen–Feldman sums in our DFT code (102 atoms): 605 s on 16 vCPUs (Intel Xeon)."]}